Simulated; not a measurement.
{"formula": "TlRu(HF2)F4", "space_group": "P1", "property": "refractive index and optical absorption", "method": {"name": "r²SCAN by independent particles, moved to HSE06's gap, without excitons, local fields, phonons or spin–orbit coupling", "program": "dft", "known_error": "We have no test on magnets, and in our tests on 54 other crystals with direct gaps over 1.2 eV, it missed the refractive index measured below the gap by 3% on average."}, "notes": ["Spin–orbit coupling, which is left out, may change the gap and this spectrum.", "The onsets share the error of HSE06's gap. In our one test on a magnet of a 4d or 5d metal HSE06's gap was about 2 eV wider than the measured one, and in 44 magnetic insulators of 3d metals it missed by 0.7 eV on average.", "The remaining notes are on the crystal's structure and ground state.", "The magnetic orders were compared without spin–orbit coupling, which is strong on Ru, and can change which is lowest.", "r²SCAN can choose the wrong magnetic order, or give one to a crystal that really has none."], "caution": "Some of these results are doubtful; see the notes after them.", "values": {"refractive_index_at_long_wavelengths": 1.67, "electronic_permittivity": 2.78, "refractive_index_at_589_nm": 1.7, "refractive_index_at_589_nm_by_polarisation": {"at 30° from b": 1.61, "at 38° from a": 1.71, "at 56° from c": 1.76}, "birefringence_at_long_wavelengths": 0.133, "birefringence_at_589_nm": 0.15, "abbe_number": null, "onset_of_direct_absorption_at_1_per_μm_eV": 3.64, "onset_above_band_gap_eV": 0.98, "onset_of_direct_absorption_at_10_per_μm_eV": 4.87, "direct_absorption_at_589_nm_per_μm": 0, "efficiency_of_an_ideal_solar_cell_0.5_μm_thick_by_direct_absorption_percent": 1.8}, "structure": {"cell": {"a": 5.034, "b": 5.39, "c": 5.799, "alpha": 80.77, "beta": 84.54, "gamma": 62.1}, "sites": [["Tl", "1a", 0, 0, 0], ["Ru", "1a", 0.5552, 0.6412, 0.5235], ["H", "1a", 0.5461, 0.1482, 0.5199], ["F", "1a", 0.142, 0.8609, 0.4746], ["F", "1a", 0.468, 0.4925, 0.8326], ["F", "1a", 0.5535, 0.9604, 0.6552], ["F", "1a", 0.55, 0.3243, 0.39], ["F", "1a", 0.631, 0.7946, 0.2121], ["F", "1a", 0.9624, 0.4222, 0.577]], "relaxed_in": "r²SCAN", "starting_structure": "a calculated one from the Alexandria database"}, "ground_state": {"method": "r²SCAN", "program": "dft", "energy_above_hull_meV_per_atom": 22, "magnetic_order": "antiferromagnetic"}, "notes_on_the_results": {"notes": ["Every transition is moved up by 1.79 eV, which makes the least direct gap 2.69 eV, as in HSE06. The band gap in HSE06 is 2.66 eV, and without phonons nothing is absorbed between the two.", "The transition across r²SCAN's least direct gap is forbidden or nearly so: its Kane energy 2|p|²/m is under 0.01 eV. No transition at that point up to 3.0 eV higher has a mean Kane energy of 1 eV.", "Direct absorption that is under 1 per μm, but can still matter in a thick piece, begins at the least direct gap of 2.69 eV.", "Some polarisation reaches 1 per μm at 3.00 eV, but from 3.07 to 3.58 eV none does, and only at 3.92 eV do they all. The first polarisation lies at 48° from c and the last at 23° from b, 87° apart. In between, the strongest absorption falls back to 0.00 per μm, at 3.21 eV.", "Up to 10 eV, the mean ε₂, smoothed by 0.1 eV, has peaks of 0.46 at 4.0 eV, 1.0 at 5.0 eV, 1.8 at 6.4 eV and 1.5 at 7.9 eV.", "The mean index rises by 0.0261 from 656 to 486 nm, for an Abbe number of 26.7, which doesn't count, since the crystal absorbs at or near those wavelengths.", "Sunlight (AM1.5G) offers 4.4 mA/cm² above the band gap of 2.66 eV, of which a film 500 nm thick on a mirror, with no reflection at its front, absorbs 0.8. With only the radiative loss of a perfect absorber with that gap, a film's efficiency would be 1.8%. That is as uncertain as the absorption near the edge.", "The shift exceeds the gap that it corrects, so the strength of the absorption near the edge is uncertain. Where that absorption is strong, the index is uncertain too, even at long wavelengths. In a magnet one shift for all transitions is crude, and those within an ion's own shell, which colour many such crystals, are missing. With Tl, spin–orbit coupling could lower the edge by anything from almost nothing to about 1.2 eV, and no value from this spectrum is corrected for that. If p, d or f levels of Tl form a band edge, spin–orbit coupling mixes them, which can brighten a weak or forbidden transition, though not one that parity forbids, and can shrink the spread between polarisations.", "A weaker band lies below the main absorption, and the onset at 1 per μm may be either's.", "The remaining notes are on the crystal's structure and ground state.", "Without a U, the gap in r²SCAN of a compound with moments on an open d shell can be several times too narrow."]}, "run_times": {"this_property": ["HSE06 single point with band energies (18 atoms, 32 k-points, bands at 4 k-points, spin-polarised): 1.8 min on 16 vCPUs (Intel Xeon).", "r²SCAN single point with independent-particle optics (18 atoms, 144 k-points, 36-point k-mesh for the optics, 140 bands, k·p interpolation between the k-points, spin-polarised): 87 s on 16 vCPUs (Intel Xeon).", "r²SCAN single point with independent-particle optics (18 atoms, 144 k-points, 1 k-point for the optics, 34 empty bands, spin-polarised): 66 s on 16 vCPUs (Intel Xeon).", "Together these used 69 vCPU-minutes."]}}